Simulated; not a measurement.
{"series": "On amorphous HfO₂ with 6.7 F per nm², a reagent hands one Br to one Hf atom, and leaves with one of the surface's halogen atoms", "what_changes": "the reagent", "about": "These values are gathered from the members' own records, and the series may have further members that aren't given here. A pair of members is compared in the methods that have both. The methods disagree on it if two put it in opposite orders, each by more than any stated margin, and it's otherwise too close to tell if one is within that margin. Signs are counted likewise. A percentage is null where the mean size is within the margin. Agreement between methods doesn't show that they're right.", "quantities": [{"quantity": "the largest rise on the whole way from the reactants to the products, any desorption included, in eV", "methods_and_checks": ["A model of a step in thermal atomic layer etching. Materials and reagents are varied systematically, so this pair needn't be a known or workable etch. A star marks what is bound to the surface. Each gas is the one written molecule, though some would condense or form dimers, as those of Al and Ga do strongly. Plane-wave PAW DFT on slabs in the DFT code, with no zero-point terms. A learned potential proposed the structures, r²SCAN+rVV10 converged them, and any other method is a single point on those. This sort missed our check against the temperatures at which chlorosilanes begin to exchange Cl for F on fluoride powders, which tests only an order. Over 14 cases, the path's highest point over the free reagent in r²SCAN+rVV10 put 16 of 22 like pairs (73%) in the measured order, where the mark was 75% and chance gives 50%. No other reagent or sort of surface was tested. Si(CH₃)₄, which doesn't react, lay above SiCl₄ on 5 of the 5 fluorides that have both values, where the mark was 5 of 6. No single step's measured barrier was found. RPBE has no dispersion term, so can put a state that dispersion binds, as it does a large adsorbed molecule, far too high. The methods' agreement is therefore also counted without it. A search with twice the effort and another seed led DFT to a highest saddle or a product over 0.1 eV lower in 8 of 28 repeated cases (by up to 1.19 eV), and to another sort of outcome in 3. On bare oxides alone, it found a lower one in 4 of 7. "], "members": [{"member": "BBr₃", "note": "F* + BBr₃ → Br* + BFBr₂. B goes to a terminal F of the same Hf atom. The whole face can rebuild to a lower form. Its starting surface lies 0.2 eV above its lowest form. In r²SCAN+rVV10 it is the leaving molecule's desorption (with any later settling of the surface), after the exchange, from the most strongly bound state that was found, into which no path was calculated. Along the path alone it's 1.07 eV. No saddle was found on its path. Its own record lists a doubt.", "r²SCAN+rVV10": 1.7, "HSE06-D3(BJ)": 1.81, "rev-vdW-DF2": 1.32, "RPBE": 0.25, "ωB97M-V": 1.72}, {"member": "HBr", "note": "F* + HBr → Br* + HF. H goes to a bridging F that isn't bonded to that Hf atom. The path was followed only to where the leaving halogen is still bonded to the surface, so a saddle may follow, and the rise may be larger. The whole face can rebuild to a lower form. Its starting surface lies 0.2 eV above its lowest form. In r²SCAN+rVV10 it is the leaving molecule's desorption (with any later settling of the surface), after the exchange, from the most strongly bound state that a separate search found, into which no path was calculated. Along the path alone it's 0.80 eV. No saddle was found on its path. Its own record lists a doubt. ", "r²SCAN+rVV10": 1.07, "HSE06-D3(BJ)": 0.97, "rev-vdW-DF2": 0.91, "RPBE": 0.57, "ωB97M-V": 0.93}, {"member": "SiBr₄", "note": "F* + SiBr₄ → Br* + SiFBr₃. Si goes to a terminal F of the same Hf atom. No path was converged up to one of its minima, so a higher saddle may lie there. The whole face can rebuild to a lower form. Its starting surface lies 0.2 eV above its lowest form. Its own record lists a doubt. It counts from the gas bound at another site.", "r²SCAN+rVV10": 0.84, "HSE06-D3(BJ)": 0.94, "rev-vdW-DF2": 0.85, "RPBE": 1.13, "ωB97M-V": 0.86}], "agreement": {"margin": 0.03, "all methods but RPBE": {"on_each_member's_sign": {"agree": 3, "disagree": 0}, "on_each_pair's_order": {"agree": 2, "disagree": 0, "too_close_to_tell": 1}}, "all methods": {"on_each_member's_sign": {"agree": 3, "disagree": 0}, "on_each_pair's_order": {"agree": 0, "disagree": 3}}, "HSE06-D3(BJ) against r²SCAN+rVV10": {"on_each_member's_sign": {"agree": 3, "disagree": 0}, "on_each_pair's_order": {"agree": 2, "disagree": 0, "too_close_to_tell": 1}, "mean_difference": 0.0367, "mean_absolute_difference_as_percent_of_the_mean_size": 8.6, "mean_absolute_difference_in_changes_between_members_as_percent_of_their_mean_size": 24.4}, "rev-vdW-DF2 against r²SCAN+rVV10": {"on_each_member's_sign": {"agree": 3, "disagree": 0}, "on_each_pair's_order": {"agree": 3, "disagree": 0}, "mean_difference": -0.177, "mean_absolute_difference_as_percent_of_the_mean_size": 15.2, "mean_absolute_difference_in_changes_between_members_as_percent_of_their_mean_size": 45.3}, "ωB97M-V against r²SCAN+rVV10": {"on_each_member's_sign": {"agree": 3, "disagree": 0}, "on_each_pair's_order": {"agree": 3, "disagree": 0}, "mean_difference": -0.0333, "mean_absolute_difference_as_percent_of_the_mean_size": 5.0, "mean_absolute_difference_in_changes_between_members_as_percent_of_their_mean_size": 18.6}, "RPBE against r²SCAN+rVV10": {"on_each_member's_sign": {"agree": 3, "disagree": 0}, "on_each_pair's_order": {"agree": 0, "disagree": 3}, "mean_difference": -0.553, "mean_absolute_difference_as_percent_of_the_mean_size": 62.0, "mean_absolute_difference_in_changes_between_members_as_percent_of_their_mean_size": 202.3}}}, {"quantity": "the adsorption energy, in eV", "methods_and_checks": ["A model of a step in thermal atomic layer etching. Materials and reagents are varied systematically, so this pair needn't be a known or workable etch. A star marks what is bound to the surface. Each gas is the one written molecule, though some would condense or form dimers, as those of Al and Ga do strongly. Plane-wave PAW DFT on slabs in the DFT code, with no zero-point terms. A learned potential proposed the structures, r²SCAN+rVV10 converged them, and any other method is a single point on those. This sort missed our check against the temperatures at which chlorosilanes begin to exchange Cl for F on fluoride powders, which tests only an order. Over 14 cases, the path's highest point over the free reagent in r²SCAN+rVV10 put 16 of 22 like pairs (73%) in the measured order, where the mark was 75% and chance gives 50%. No other reagent or sort of surface was tested. Si(CH₃)₄, which doesn't react, lay above SiCl₄ on 5 of the 5 fluorides that have both values, where the mark was 5 of 6. No single step's measured barrier was found. RPBE has no dispersion term, so can put a state that dispersion binds, as it does a large adsorbed molecule, far too high. The methods' agreement is therefore also counted without it. A search with twice the effort and another seed led DFT to a highest saddle or a product over 0.1 eV lower in 8 of 28 repeated cases (by up to 1.19 eV), and to another sort of outcome in 3. On bare oxides alone, it found a lower one in 4 of 7. "], "members": [{"member": "BBr₃", "note": "F* + BBr₃ → Br* + BFBr₂. The gas is bound as an adduct, by its B to the surface's O. The whole face can rebuild to a lower form. Its starting surface lies 0.2 eV above its lowest form. Its own record lists a doubt.", "r²SCAN+rVV10": -1.52, "HSE06-D3(BJ)": -1.76, "rev-vdW-DF2": -1.16, "RPBE": 0.21, "ωB97M-V": -1.57}, {"member": "HBr", "note": "F* + HBr → Br* + HF. The whole face can rebuild to a lower form. Its starting surface lies 0.2 eV above its lowest form. Its own record lists a doubt.", "r²SCAN+rVV10": -0.64, "HSE06-D3(BJ)": -0.67, "rev-vdW-DF2": -0.49, "RPBE": -0.08, "ωB97M-V": -0.46}, {"member": "SiBr₄", "note": "F* + SiBr₄ → Br* + SiFBr₃. The whole face can rebuild to a lower form. Its starting surface lies 0.2 eV above its lowest form. Its own record lists a doubt.", "r²SCAN+rVV10": -0.79, "HSE06-D3(BJ)": -0.96, "rev-vdW-DF2": -0.59, "RPBE": 0.37, "ωB97M-V": -0.83}], "agreement": {"margin": 0.03, "all methods but RPBE": {"on_each_member's_sign": {"agree": 3, "disagree": 0}, "on_each_pair's_order": {"agree": 3, "disagree": 0}}, "all methods": {"on_each_member's_sign": {"agree": 1, "disagree": 2}, "on_each_pair's_order": {"agree": 1, "disagree": 2}}, "HSE06-D3(BJ) against r²SCAN+rVV10": {"on_each_member's_sign": {"agree": 3, "disagree": 0}, "on_each_pair's_order": {"agree": 3, "disagree": 0}, "mean_difference": -0.147, "mean_absolute_difference_as_percent_of_the_mean_size": 14.9, "mean_absolute_difference_in_changes_between_members_as_percent_of_their_mean_size": 23.9}, "rev-vdW-DF2 against r²SCAN+rVV10": {"on_each_member's_sign": {"agree": 3, "disagree": 0}, "on_each_pair's_order": {"agree": 3, "disagree": 0}, "mean_difference": 0.237, "mean_absolute_difference_as_percent_of_the_mean_size": 24.1, "mean_absolute_difference_in_changes_between_members_as_percent_of_their_mean_size": 23.9}, "ωB97M-V against r²SCAN+rVV10": {"on_each_member's_sign": {"agree": 3, "disagree": 0}, "on_each_pair's_order": {"agree": 3, "disagree": 0}, "mean_difference": 0.03, "mean_absolute_difference_as_percent_of_the_mean_size": 9.2, "mean_absolute_difference_in_changes_between_members_as_percent_of_their_mean_size": 26.1}, "RPBE against r²SCAN+rVV10": {"on_each_member's_sign": {"agree": 1, "disagree": 2}, "on_each_pair's_order": {"agree": 1, "disagree": 2}, "mean_difference": 1.15, "mean_absolute_difference_as_percent_of_the_mean_size": 116.9, "mean_absolute_difference_in_changes_between_members_as_percent_of_their_mean_size": 133.0}}}, {"quantity": "the reaction energy, in eV", "methods_and_checks": ["A model of a step in thermal atomic layer etching. Materials and reagents are varied systematically, so this pair needn't be a known or workable etch. A star marks what is bound to the surface. Each gas is the one written molecule, though some would condense or form dimers, as those of Al and Ga do strongly. Plane-wave PAW DFT on slabs in the DFT code, with no zero-point terms. A learned potential proposed the structures, r²SCAN+rVV10 converged them, and any other method is a single point on those. This sort missed our check against the temperatures at which chlorosilanes begin to exchange Cl for F on fluoride powders, which tests only an order. Over 14 cases, the path's highest point over the free reagent in r²SCAN+rVV10 put 16 of 22 like pairs (73%) in the measured order, where the mark was 75% and chance gives 50%. No other reagent or sort of surface was tested. Si(CH₃)₄, which doesn't react, lay above SiCl₄ on 5 of the 5 fluorides that have both values, where the mark was 5 of 6. No single step's measured barrier was found. RPBE has no dispersion term, so can put a state that dispersion binds, as it does a large adsorbed molecule, far too high. The methods' agreement is therefore also counted without it. A search with twice the effort and another seed led DFT to a highest saddle or a product over 0.1 eV lower in 8 of 28 repeated cases (by up to 1.19 eV), and to another sort of outcome in 3. On bare oxides alone, it found a lower one in 4 of 7. "], "members": [{"member": "BBr₃", "note": "F* + BBr₃ → Br* + BFBr₂. The whole face can rebuild to a lower form. The surfaces before and after are each in the lowest form that was found with the ligand on that atom, and not the path's own. Any moves count from a rebuilt surface, 0.21 eV below the prepared one in r²SCAN+rVV10, in which the Hf atom has 5 F and 1 O as neighbours. An O and an F beside that atom have traded sites. Its own record lists a doubt.", "r²SCAN+rVV10": -0.52, "rev-vdW-DF2": -0.48, "RPBE": -0.36, "HSE06-D3(BJ)": -0.66, "ωB97M-V": -0.56}, {"member": "HBr", "note": "F* + HBr → Br* + HF. The whole face can rebuild to a lower form. The surfaces before and after are each in the lowest form that was found with the ligand on that atom, and not the path's own. Any moves count from a rebuilt surface, 0.21 eV below the prepared one in r²SCAN+rVV10, in which the Hf atom has 5 F and 1 O as neighbours. An O and an F beside that atom have traded sites. Its own record lists a doubt.", "r²SCAN+rVV10": 0.17, "rev-vdW-DF2": 0.16, "RPBE": 0.26, "HSE06-D3(BJ)": -0.06, "ωB97M-V": 0.15}, {"member": "SiBr₄", "note": "F* + SiBr₄ → Br* + SiFBr₃. The whole face can rebuild to a lower form. The surfaces before and after are each in the lowest form that was found with the ligand on that atom, and not the path's own. Any moves count from a rebuilt surface, 0.21 eV below the prepared one in r²SCAN+rVV10, in which the Hf atom has 5 F and 1 O as neighbours. An O and an F beside that atom have traded sites. Its own record lists a doubt.", "r²SCAN+rVV10": -0.38, "rev-vdW-DF2": -0.32, "RPBE": -0.2, "HSE06-D3(BJ)": -0.46, "ωB97M-V": -0.39}], "agreement": {"margin": 0.03, "all methods but RPBE": {"on_each_member's_sign": {"agree": 2, "disagree": 1}, "on_each_pair's_order": {"agree": 3, "disagree": 0}}, "all methods": {"on_each_member's_sign": {"agree": 2, "disagree": 1}, "on_each_pair's_order": {"agree": 3, "disagree": 0}}, "rev-vdW-DF2 against r²SCAN+rVV10": {"on_each_member's_sign": {"agree": 3, "disagree": 0}, "on_each_pair's_order": {"agree": 3, "disagree": 0}, "mean_difference": 0.03, "mean_absolute_difference_as_percent_of_the_mean_size": 10.3, "mean_absolute_difference_in_changes_between_members_as_percent_of_their_mean_size": 10.1}, "HSE06-D3(BJ) against r²SCAN+rVV10": {"on_each_member's_sign": {"agree": 2, "disagree": 1}, "on_each_pair's_order": {"agree": 3, "disagree": 0}, "mean_difference": -0.15, "mean_absolute_difference_as_percent_of_the_mean_size": 42.1, "mean_absolute_difference_in_changes_between_members_as_percent_of_their_mean_size": 21.7}, "ωB97M-V against r²SCAN+rVV10": {"on_each_member's_sign": {"agree": 3, "disagree": 0}, "on_each_pair's_order": {"agree": 3, "disagree": 0}, "mean_difference": -0.0233, "mean_absolute_difference_as_percent_of_the_mean_size": 6.5, "mean_absolute_difference_in_changes_between_members_as_percent_of_their_mean_size": 4.3}, "RPBE against r²SCAN+rVV10": {"on_each_member's_sign": {"agree": 3, "disagree": 0}, "on_each_pair's_order": {"agree": 3, "disagree": 0}, "mean_difference": 0.143, "mean_absolute_difference_as_percent_of_the_mean_size": 40.2, "mean_absolute_difference_in_changes_between_members_as_percent_of_their_mean_size": 13.0}}}]}